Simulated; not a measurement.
{"series": "Exchange of Cp in MCp3 with HF, in the gas", "what_changes": "the central atom, M", "about": "These values are gathered from the members' own records, and the series may have further members that aren't given here. A pair of members is compared in the methods that have both. The methods disagree on it if two put it in opposite orders, each by more than any stated margin, and it's otherwise too close to tell if one is within that margin. Signs are counted likewise. A percentage is null where the mean size is within the margin. Agreement between methods doesn't show that they're right.", "quantities": [{"quantity": "the reaction's enthalpy at 298 K, in kJ/mol", "methods_and_checks": ["Single points, in Gaussian bases, on PBE0-D3(BJ) structures, with shared vibrational and spin–orbit terms. CCSD(T) is in a triple-zeta basis, with MP2's correction to quadruple zeta. A member may never have been made. The check that follows covers only the members that are marked as within it. On 30 measured exchange enthalpies (nearly all the mean, per ligand, of replacing all of a centre's halides, methyls or hydrides with HF or water), ωB97M-V is off by a mean of 5 kJ/mol (11%), and passes the marks that were set beforehand."], "members": [{"member": "ScCp3", "ωB97M-V": -99.3, "PBE0-D3(BJ)": -95.3, "r²SCAN-D4": -103.9, "ωB97M(2)": -93.6, "CCSD(T)": -93.6}, {"member": "YCp3", "ωB97M-V": -37.4, "PBE0-D3(BJ)": -37.6, "r²SCAN-D4": -46.0, "ωB97M(2)": -33.7, "CCSD(T)": -32.0}, {"member": "LaCp3", "ωB97M-V": -7.7, "PBE0-D3(BJ)": -8.2, "r²SCAN-D4": -17.1, "ωB97M(2)": -1.3, "CCSD(T)": 0.4}], "agreement": {"margin": 4.0, "all methods": {"on_each_member's_sign": {"agree": 2, "disagree": 0, "too_close_to_tell": 1}, "on_each_pair's_order": {"agree": 3, "disagree": 0}}, "PBE0-D3(BJ) against ωB97M-V": {"on_each_member's_sign": {"agree": 3, "disagree": 0}, "on_each_pair's_order": {"agree": 3, "disagree": 0}, "mean_difference": 1.1, "mean_absolute_difference_as_percent_of_the_mean_size": 3.3, "mean_absolute_difference_in_changes_between_members_as_percent_of_their_mean_size": 4.9}, "r²SCAN-D4 against ωB97M-V": {"on_each_member's_sign": {"agree": 3, "disagree": 0}, "on_each_pair's_order": {"agree": 3, "disagree": 0}, "mean_difference": -7.53, "mean_absolute_difference_as_percent_of_the_mean_size": 15.7, "mean_absolute_difference_in_changes_between_members_as_percent_of_their_mean_size": 5.2}, "ωB97M(2) against ωB97M-V": {"on_each_member's_sign": {"agree": 2, "disagree": 0, "too_close_to_tell": 1}, "on_each_pair's_order": {"agree": 3, "disagree": 0}, "mean_difference": 5.27, "mean_absolute_difference_as_percent_of_the_mean_size": 10.9, "mean_absolute_difference_in_changes_between_members_as_percent_of_their_mean_size": 2.9}, "CCSD(T) against ωB97M-V": {"on_each_member's_sign": {"agree": 2, "disagree": 0, "too_close_to_tell": 1}, "on_each_pair's_order": {"agree": 3, "disagree": 0}, "mean_difference": 6.4, "mean_absolute_difference_as_percent_of_the_mean_size": 13.3, "mean_absolute_difference_in_changes_between_members_as_percent_of_their_mean_size": 2.9}}}, {"quantity": "the saddle point's enthalpy over the separate reactants at 298 K, in kJ/mol", "methods_and_checks": ["Single points, in Gaussian bases, on PBE0-D3(BJ) structures, with shared vibrational and spin–orbit terms. CCSD(T) is in a triple-zeta basis, with MP2's correction to quadruple zeta. A member may never have been made. The check that follows covers only the members that are marked as within it. A check on 9 measured activation energies (of β-hydride elimination from alkyls of B, Al and Ga, and of the decay of SiH4, Si2H6 and GeH4) missed its marks, as only 5 gave a saddle in PBE0. With ωB97M-V added for such saddles, 9 of the same cases give one, and ωB97M-V is off by a mean of 10 kJ/mol (6.3%), and most on Si2H6, whose saddle lies under its products. Its changes between like molecules are 83% off, and too few are clear for a verdict. Any complex of the two reactants isn't calculated here. Where a Lewis acid meets a base such as NH3 or H2O, the barrier from their complex can be higher by 100 kJ/mol or more."], "members": [{"member": "ScCp3", "note": "The saddle lies below the separate reactants, which first bind to each other.", "ωB97M-V": -54.2, "PBE0-D3(BJ)": -59.2, "r²SCAN-D4": -70.7, "ωB97M(2)": -47.8, "CCSD(T)": -46.7}, {"member": "YCp3", "note": "The saddle lies below the separate reactants, which first bind to each other.", "ωB97M-V": -26.1, "PBE0-D3(BJ)": -33.3, "r²SCAN-D4": -47.0, "ωB97M(2)": -20.5, "CCSD(T)": -18.1}, {"member": "LaCp3", "note": "The saddle lies below the separate reactants, which first bind to each other. In enthalpy the saddle lies below the separate products, so parting those takes more than this barrier.", "ωB97M-V": -17.3, "PBE0-D3(BJ)": -22.1, "r²SCAN-D4": -39.2, "ωB97M(2)": -13.1, "CCSD(T)": -9.1}], "agreement": {"margin": 4.0, "all methods": {"on_each_member's_sign": {"agree": 3, "disagree": 0}, "on_each_pair's_order": {"agree": 3, "disagree": 0}}, "PBE0-D3(BJ) against ωB97M-V": {"on_each_member's_sign": {"agree": 3, "disagree": 0}, "on_each_pair's_order": {"agree": 3, "disagree": 0}, "mean_difference": -5.67, "mean_absolute_difference_as_percent_of_the_mean_size": 17.4, "mean_absolute_difference_in_changes_between_members_as_percent_of_their_mean_size": 6.5}, "r²SCAN-D4 against ωB97M-V": {"on_each_member's_sign": {"agree": 3, "disagree": 0}, "on_each_pair's_order": {"agree": 3, "disagree": 0}, "mean_difference": -19.8, "mean_absolute_difference_as_percent_of_the_mean_size": 60.8, "mean_absolute_difference_in_changes_between_members_as_percent_of_their_mean_size": 14.6}, "ωB97M(2) against ωB97M-V": {"on_each_member's_sign": {"agree": 3, "disagree": 0}, "on_each_pair's_order": {"agree": 3, "disagree": 0}, "mean_difference": 5.4, "mean_absolute_difference_as_percent_of_the_mean_size": 16.6, "mean_absolute_difference_in_changes_between_members_as_percent_of_their_mean_size": 6.0}, "CCSD(T) against ωB97M-V": {"on_each_member's_sign": {"agree": 3, "disagree": 0}, "on_each_pair's_order": {"agree": 3, "disagree": 0}, "mean_difference": 7.9, "mean_absolute_difference_as_percent_of_the_mean_size": 24.3, "mean_absolute_difference_in_changes_between_members_as_percent_of_their_mean_size": 1.9}}}]}